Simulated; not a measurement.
{"formula": "LaNiI", "space_group": "P-3m1", "property": "spin–orbit splittings at the band edges", "method": {"name": "r²SCAN with spin–orbit coupling", "program": "dft", "known_error": "In our tests on 11 semiconductors with no atom heavier than tellurium, r²SCAN's split-off energies were typically 5% under the measured ones (in Carrier and Wei, arXiv:cond-mat/0403409), while its gaps are usually too narrow, and its spin splittings have had only one test against measurement (Sakano et al., arXiv:1205.3005)."}, "notes": ["The bands, and so the gap, were made self-consistent with spin–orbit coupling, with no atom moved.", "The crystal has an inversion, which with time reversal keeps every level twofold, so no band's spins are split.", "Coordinates of k are in the reciprocal axes of the conventional cell."], "caution": "The crystal's structure or ground state is in some doubt; see the notes after the results.", "structure": {"cell": {"a": 4.179, "c": 11.641}, "sites": [["La", "2c", 0, 0, 0.1604], ["Ni", "2d", "1/3", "2/3", 0.0159], ["I", "2d", "1/3", "2/3", 0.6468]], "relaxed_in": "r²SCAN+rVV10", "starting_structure": "a calculated one from the Alexandria database"}, "values": {"r²SCAN_gap_without_the_coupling_eV": 0.17, "r²SCAN_gap_with_the_coupling_eV": 0.17, "valence_top_at": "near k = (0.31, 0.01, 0.5)", "conduction_bottom_at": "M", "valence_spin_splitting_meV": 0, "valence_spin_splitting_coefficient_α_eV_Å": 0, "conduction_spin_splitting_meV": 0, "conduction_spin_splitting_coefficient_α_eV_Å": 0}, "ground_state": {"method": "r²SCAN+rVV10", "program": "dft", "energy_above_hull_meV_per_atom": 31, "magnetic_order": "none"}, "notes_on_the_results": {"notes": ["Without the coupling, neither edge is a threefold level that lies clear of the other bands, so no split-off energy is given.", "The remaining notes are on the crystal's structure and ground state.", "In r²SCAN+rVV10, a gap as narrow as this crystal's is often half the real one, or less."]}, "run_times": {"this_property": ["r²SCAN single point, 2 runs (6 atoms): 3 s (72 k-points) and 9 s (243 k-points) on 4 vCPUs (Intel Xeon 6975P-C).", "r²SCAN single point with band energies, 3 runs (6 atoms, 144 k-points): from 6 s (bands at 30 k-points) to 19 s (bands at 124 k-points) on 4 vCPUs, summing to 37 s.", "r²SCAN+SOC single point with band energies (6 atoms, 144 k-points, with a search for the band edges over many further k-points): 15 s on 16 vCPUs (Intel Xeon).", "Together these used 7.3 vCPU-minutes."]}}